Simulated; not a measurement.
{"formula": "TaV3Ru4", "space_group": "R-3m", "property": "Mössbauer parameters", "of": {"nucleus": "99Ru"}, "method": {"name": "r²SCAN", "program": "dft", "known_error": "In our tests its isomer shifts missed 11 measured ones by 0.06 mm/s on average, of a range of 1.9."}, "notes": ["The parameters are for atoms at rest. Velocities are for the γ ray of 89.4 keV. The coupling is eQVzz, for the excited level's tabulated quadrupole moment Q of +231 mb (Stone, IAEA, INDC(NDS)-0833, 2021). A site's number counts its element's sites in the structure's order.", "The hyperfine field rests on the calculated magnetic order, leaves out its orbital and dipolar parts, which can be as large, and isn't given as a value. In our tests on two oxides, with parallel spins, it was 0.9 and 2.9 times the measured one.", "The isomer shift is against Ru metal, from the density at the nucleus by a straight line that is fitted to the measured shifts of 11 sites. Four of those are complex ions, which we calculated in salts of our own choice. We haven't compared this nucleus's calculated couplings with measured ones.", "Spin–orbit coupling is left out, which can move the gradients at and beside Ta. In our tests it moved some heavy elements' by next to nothing, and Bi's in Bi₂Se₃ by over half.", "The gradients are those of the magnetic state, whose order, uneven filling of the orbitals or slight distortion can give a site a gradient or an asymmetry that the structure's symmetry forbids.", "The remaining notes are on the crystal's structure and ground state.", "r²SCAN can give a metal moments that are too large, or that the real one lacks, and can choose the wrong order."], "values": {"sites": {"Ru1": {"isomer_shift_mm_per_s": 0.09, "quadrupole_coupling_mm_per_s": 0.23, "Vzz_1e21_V_per_m2": 2.98, "asymmetry": 0, "Vzz_axis": "along c (along its bonds to Ta and V)", "contact_hyperfine_field_T": null}, "Ru2": {"isomer_shift_mm_per_s": -0.04, "quadrupole_coupling_mm_per_s": -0.08, "Vzz_1e21_V_per_m2": -1.01, "asymmetry": 0, "Vzz_axis": "along c (towards a neighbouring V)", "contact_hyperfine_field_T": null}}, "mean_isomer_shift_mm_per_s": 0.02}, "structure": {"cell": {"a": 4.296, "c": 21.219}, "sites": [["Ta", "3a", 0, 0, 0], ["V", "3b", 0, 0, 0.5], ["V", "6c", 0, 0, 0.242], ["Ru", "6c", 0, 0, 0.1224], ["Ru", "6c", 0, 0, 0.3746]], "relaxed_in": "r²SCAN", "starting_structure": "a calculated one from the Alexandria database"}, "ground_state": {"method": "r²SCAN", "program": "dft", "energy_above_hull_meV_per_atom": 57, "magnetic_order": "ferromagnetic"}, "notes_on_the_results": {"notes": ["At Ru1 the calculation gives a contact hyperfine field of −1.4 T, counted as positive along the crystal's net spin moment.", "At Ru2 the calculation gives a contact hyperfine field of −11.0 T, counted as positive along the crystal's net spin moment.", "By Löwdin's projections, Ru1's d orbitals hold 7.36 electrons, and dxy + dx²−y² − (dxz + dyz)/2 − dz² is +0.03, with z along the axis of Vzz; Ru2's d orbitals hold 7.37 electrons, and dxy + dx²−y² − (dxz + dyz)/2 − dz² is −0.01, with z along the axis of Vzz. These counts move charge from anions to cations, so they compare only between sites with like neighbours, and to about 0.03 electron. A positive imbalance makes Vzz more positive, but uneven p orbitals, which aren't counted, often outweigh it."]}, "run_times": {"this_property": ["r²SCAN single point with electric field gradients, 2 runs (8 atoms, spin-polarised): 35 s (1,728 k-points) and 44 s (4,000 k-points) on 16 vCPUs (AMD EPYC).", "r²SCAN single point (8 atoms, 864 k-points, spin-polarised): 15 s on 16 vCPUs (AMD EPYC).", "Together these used 25 vCPU-minutes."]}}